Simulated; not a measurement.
{"formula": "CaPd3O4", "space_group": "Pm-3n", "property": "orbital make-up of the electronic states", "method": {"name": "r²SCAN, with Löwdin's projections of the states", "program": "our DFT code", "known_error": "In our tests on 61 crystals, our DFT code and VASP agreed within 0.05 eV on a centre and 1 point on a share nine times in ten, but another choice of orbitals often changes a share by 10 to 60% of itself, and typically moves a centre by 0.1 eV, or by 0.3 for an early metal's d and 0.7 for a metal's p."}, "notes": ["Our DFT code projects the states on free atoms' orbitals, made orthogonal by Löwdin's method, and our own script averages over energy, so counts and shares are approximate.", "A shell's centre is the mean energy of the middle 80% of its filled states, over all its element's atoms, and its marks are the means around their 10% and 90% points. Its count includes its share of the bonds, so a formally empty shell has one too.", "What a shell has below the lowest energy that is counted, as in the 2s bands of N, O and F, is left out, so its count can be short.", "Energies are from the Fermi level, and states are counted down to −12 eV. A shell may have gaps between its marks, so its centre is a mean and needn't be a level. Weight in a distant band can pull a mark far out, and the centre too.", "Densities of states are of both spins, and are converged to about 5%, except beside narrow peaks and in dips. Those at the Fermi level are averaged over about 0.1 eV, so beside a steep edge they take in its tail.", "The rest of the states lies in shells that aren't named, such as most elements' outer s, or in no orbital, as between the atoms. Most metals' empty p shells aren't projected on, so their neighbours' counts and shares take in part of that weight.", "The empty d shell of Ca is projected on for the shares, and not for the counts.", "The d shell of Ca is wide enough to take in part of the neighbours' states, so its weight at the Fermi level can be too high."], "caution": "The crystal's structure or ground state is in some doubt; see the notes after the results.", "values": {"filled_shells": {"Pd 4d": {"electrons_per_atom": 8.6, "centre_eV": -3.1, "lower_mark_eV": -6.5, "upper_mark_eV": -1.2}, "O 2p": {"electrons_per_atom": 5.0, "centre_eV": -4.85, "lower_mark_eV": -7.1, "upper_mark_eV": -1.5}}, "states_at_the_fermi_level_per_eV_per_atom": 0.13, "mean_states_per_eV_per_atom_in_ranges_from_the_fermi_level": {"−1.5 to 0 eV": 0.61, "−0.3 to 0 eV": 0.17, "0 to 0.3 eV": 0.1, "0 to 1.5 eV": 0.24}, "shares_at_the_fermi_level_percent": {"Pd 4d": 75, "O 2p": 18, "the rest": 7}, "states_at_the_fermi_level_per_eV_per_atom_of_its_element": {"Ca 3d": 0.003, "Pd 4d": 0.26, "O 2p": 0.048}}, "structure": {"cell": {"a": 5.762}, "sites": [["Ca", "2a", 0, 0, 0], ["Pd", "6c", 0.25, 0, 0.5], ["O", "8e", 0.25, 0.25, 0.25]], "relaxed_in": "r²SCAN", "starting_structure": "a measured one from the Crystallography Open Database"}, "ground_state": {"method": "r²SCAN", "program": "our DFT code", "energy_above_hull_meV_per_atom": 0, "magnetic_order": "none"}, "notes_on_the_results": {"notes": ["Within 1.5 eV of the Fermi level the density of states, per eV and atom and averaged over about 0.1 eV, is highest (1.69) at −1.45 eV. It stays above half of that from −1.78 to −1.07 eV. Within 1.5 eV of the Fermi level it is lowest (0.077) at +0.25 eV.", "The remaining notes are on the crystal's structure and ground state.", "The ground state's bands, in r²SCAN, touch or overlap only slightly, and that functional can close a real gap."]}, "run_times": {"this_property": ["Our DFT code, r²SCAN single point with density of states, 2 runs (16 atoms, 6×6×6 k-mesh, 12×12×12 k-mesh for the density of states): 8 to 10 s each on 16 vCPUs (AMD EPYC).", "Of these, the runs added for the analysis of the shells (methods run: r²SCAN) used 2.7 vCPU-minutes.", "Of these, the runs added for the analysis of the Fermi level (methods run: r²SCAN) used 2.1 vCPU-minutes.", "A calculation may also rest on runs that weren't added for it."]}}